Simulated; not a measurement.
{"material": "amorphous Si₇₂H₂₂N₆ at 1.981 g/cm³", "family": "covalent amorphous films", "design": {"base": "Si", "second": "H", "second_percent": 22, "third": "N", "third_percent": 6, "fourth": null, "fourth_percent": 0, "packing": 87}, "nominal_atomic_percent": {"H": 22.0, "N": 6.0, "Si": 72.0}, "method": "One cell of this glass, which learned potentials quenched from the melt and DFT then relaxed. One cell's values scatter about the glass's. Springs hindered gas molecules from forming while it was hot, and where there is Si they also hinder any O from bonding to C or H. The density is an input. So fast a quench leaves far more dangling bonds than a real film has, and the composition may really crystallise or unmix. VASP then calculated the cells in r²SCAN+rVV10 at one k-point, without spin. A learned potential proposes how the ions follow a strain or a field, and directions in which it slides are pinned. That can leave one cell's modulus a fifth too high. The moduli are Voigt's averages, an upper bound. Neighbours are counted within 0.4 Å of the sum of their covalent radii but not across four-membered rings, and their means are over the atoms other than hydrogen. The mean bond length averages each kind of bond's median, and leaves out bonds to hydrogen. The formation energy is from the elements' crystals and molecules, with no correction. The electrons' responses are plain r²SCAN's. The spectrum is of independent electrons on a finer mesh, with the empty bands raised by HSE06's shift. The index is at 633 nm, from ε∞ in a finite field, with that spectrum's dispersion.", "check_against_measurements": {"summary": "Against measurements on deposited films, at their measured densities, this method's mean error, and its root-mean-square error in a change, were: Young's modulus 15% high and 31% (9 cases, and 4 with no value); index 31% high and 76% (10 cases, and 7 with no value); dielectric constant κ 4% low and 23% (13 cases, and 1 with no value). Over amorphous materials of all sorts, they were 1% high and 2% for 50 bond lengths, and 1% high and 13% for 53 coordination numbers. The index did no better than predicting no change. No formation energy or thermal conductivity was compared.", "properties": {"Young's modulus": {"bar": "missed, with an error in a change of 31%, against a bar of 22% and 143% for predicting no change", "least_change_taken_as_resolved": "37%"}, "dielectric constant κ": {"bar": "missed, with an error in a change of 23%, against a bar of 15% and 40% for predicting no change", "least_change_taken_as_resolved": "27%"}, "mean bond length": {"bar": "missed, with an error in a change of 2.7% among films, against a bar of 2% and 22% for predicting no change", "least_change_taken_as_resolved": "4%"}, "mean coordination number": {"bar": "missed, with an error in a change of 13% (15% among films), against a bar of 10% and 69% for predicting no change", "least_change_taken_as_resolved": "17%"}}, "failed": {"refractive index": "an error in a change of 76%, against a bar of 3.5% and 18% for predicting no change"}}, "atoms_in_the_cell": {"H": 25, "N": 7, "Si": 83}, "density_g_per_cm3": 1.981, "youngs_modulus_gpa": 74.744, "mean_coordination": 3.9, "mean_bond_length_angstrom": 2.294, "formation_energy_ev_per_atom": 0.086, "pressure_gpa": 0.46, "bulk_modulus_gpa": 50.399, "shear_modulus_gpa": 29.83, "electronic_dielectric_constant": 9.292, "hse06_gap_between_levels_at_gamma_ev": 0.989, "failures": [], "structure_from_the_learned_potential": {"cubic_cell_side_angstrom": 12.718, "positions_angstrom": {"H": [[8.303, 5.78, 6.153], [4.935, 5.05, 1.664], [7.072, 9.003, 1.244], [6.537, 3.865, 11.787], [6.61, 3.281, 8.127], [8.137, 2.645, 5.549], [6.853, 5.929, 4.858], [6.067, 6.786, 3.656], [6.46, 7.432, 9.431], [7.458, 1.27, 9.023], [7.723, 3.08, 1.903], [9.09, 6.061, 9.832], [9.155, 4.389, 3.037], [8.405, 8.087, 7.678], [1.338, 12.361, 10.833], [5.653, 2.977, 4.003], [7.852, 3.717, 10.193], [9.02, 9.44, 11.898], [7.985, 9.485, 10.284], [7.066, 8.346, 4.45], [4.98, 8.765, 1.382], [5.702, 8.502, 11.426], [4.762, 6.518, 12.463], [3.997, 4.161, 10.137], [10.228, 4.818, 1.174]], "N": [[9.384, 0.833, 10.507], [2.163, 1.946, 5.905], [3.853, 6.869, 0.01], [9.705, 1.615, 7.79], [5.96, 6.174, 4.451], [8.648, 3.509, 9.598], [3.204, 9.743, 12.436]], "Si": [[3.694, 8.416, 0.743], [7.337, 10.463, 1.372], [11.323, 10.581, 9.448], [10.302, 11.226, 3.332], [9.155, 10.772, 12.557], [0.572, 7.463, 12.589], [11.101, 2.453, 7.142], [0.126, 11.942, 8.24], [2.106, 8.255, 2.432], [9.764, 5.744, 5.821], [8.181, 12.455, 11.181], [12.604, 6.527, 10.538], [4.863, 0.199, 2.984], [2.214, 3.899, 0.611], [3.952, 2.722, 10.536], [5.619, 10.38, 8.821], [12.558, 7.519, 2.131], [12.278, 8.423, 9.125], [0.087, 1.526, 8.459], [4.396, 2.51, 3.338], [10.672, 7.92, 5.61], [1.803, 8.587, 5.808], [1.514, 0.686, 4.911], [1.198, 5.099, 4.756], [5.559, 2.808, 12.212], [10.974, 4.73, 7.539], [5.332, 9.837, 6.597], [5.662, 2.558, 7.245], [1.938, 2.291, 11.687], [1.69, 10.558, 2.745], [12.622, 11.988, 5.914], [0.45, 11.4, 0.707], [7.967, 11.085, 3.506], [6.743, 0.872, 12.655], [2.268, 4.462, 8.067], [9.821, 4.786, 9.586], [4.566, 6.284, 5.427], [8.035, 1.63, 1.75], [0.123, 1.686, 3.295], [9.376, 10.966, 8.109], [7.691, 10.788, 9.635], [11.091, 3.771, 0.56], [10.828, 0.865, 11.484], [2.289, 11.109, 8.355], [1.917, 0.002, 12.173], [4.403, 3.693, 1.368], [3.947, 7.959, 6.969], [1.687, 9.249, 9.622], [3.183, 10.589, 6.146], [11.544, 4.439, 11.058], [0.385, 10.107, 4.593], [11.669, 0.037, 2.054], [9.073, 0.256, 6.884], [5.421, 8.351, 9.973], [2.417, 5.998, 12.306], [11.093, 2.278, 4.753], [10.548, 12.715, 5.118], [2.604, 6.932, 4.305], [4.165, 1.37, 8.677], [12.273, 5.365, 3.155], [2.148, 2.12, 7.652], [1.51, 9.571, 11.977], [3.342, 7.648, 9.242], [7.265, 9.593, 5.221], [12.537, 2.353, 10.618], [8.985, 9.109, 6.75], [10.259, 1.576, 0.928], [4.139, 4.315, 6.576], [0.31, 3.605, 1.878], [3.096, 11.858, 4.101], [11.332, 11.309, 11.793], [12.653, 7.729, 6.945], [4.084, 11.884, 9.625], [0.44, 5.44, 6.958], [2.1, 5.819, 9.976], [5.475, 11.912, 0.875], [7.085, 0.5, 3.666], [11.307, 9.033, 3.609], [10.277, 4.4, 4.011], [7.275, 1.449, 5.817], [8.811, 1.844, 9.236], [3.814, 11.345, 12.043], [2.793, 3.29, 4.972]]}}, "structure_relaxed_by_dft": {"cubic_cell_side_angstrom": 12.718, "positions_angstrom": {"H": [[8.32, 5.776, 6.151], [4.945, 5.018, 1.668], [7.098, 9.05, 1.248], [6.534, 3.869, 11.807], [6.602, 3.301, 8.126], [8.127, 2.681, 5.58], [6.835, 5.882, 4.808], [6.017, 6.71, 3.607], [6.425, 7.432, 9.442], [7.413, 1.33, 8.958], [7.66, 3.113, 1.883], [9.152, 6.111, 9.808], [9.158, 4.316, 3.031], [8.407, 8.079, 7.684], [1.372, 12.381, 10.713], [5.646, 2.975, 4.019], [7.797, 3.804, 10.077], [8.997, 9.482, 11.938], [8.014, 9.467, 10.262], [7.057, 8.356, 4.385], [5.034, 8.689, 1.43], [5.7, 8.523, 11.452], [4.775, 6.487, 12.477], [4.026, 4.161, 10.081], [10.263, 4.855, 1.16]], "N": [[9.303, 0.917, 10.511], [2.178, 1.926, 5.92], [3.861, 6.843, 0.017], [9.7, 1.629, 7.783], [5.929, 6.149, 4.443], [8.624, 3.572, 9.53], [3.238, 9.714, 12.48]], "Si": [[3.736, 8.384, 0.783], [7.347, 10.514, 1.373], [11.292, 10.605, 9.403], [10.307, 11.22, 3.333], [9.137, 10.837, 12.541], [0.593, 7.449, 12.619], [11.113, 2.449, 7.135], [0.135, 11.935, 8.223], [2.132, 8.272, 2.479], [9.776, 5.733, 5.799], [8.14, 12.485, 11.178], [12.585, 6.536, 10.573], [4.852, 0.177, 3.032], [2.21, 3.871, 0.614], [3.939, 2.735, 10.528], [5.648, 10.387, 8.842], [12.588, 7.498, 2.172], [12.249, 8.426, 9.149], [0.081, 1.523, 8.453], [4.386, 2.499, 3.353], [10.701, 7.911, 5.62], [1.768, 8.606, 5.802], [1.536, 0.653, 4.926], [1.199, 5.06, 4.768], [5.549, 2.806, 12.204], [10.994, 4.725, 7.512], [5.428, 9.857, 6.626], [5.645, 2.554, 7.267], [1.933, 2.272, 11.679], [1.728, 10.602, 2.694], [12.62, 11.96, 5.895], [0.378, 11.385, 0.553], [7.986, 11.125, 3.516], [6.717, 0.871, 12.663], [2.278, 4.443, 8.087], [9.834, 4.809, 9.558], [4.557, 6.297, 5.45], [7.997, 1.661, 1.754], [0.154, 1.624, 3.278], [9.35, 10.979, 8.069], [7.712, 10.785, 9.647], [11.095, 3.772, 0.562], [10.771, 0.916, 11.468], [2.296, 11.091, 8.415], [1.896, 12.69, 12.098], [4.4, 3.664, 1.366], [4.053, 7.991, 7.001], [1.644, 9.272, 9.706], [3.223, 10.515, 6.239], [11.537, 4.435, 11.052], [0.435, 10.111, 4.547], [11.659, 12.715, 2.008], [9.064, 0.267, 6.869], [5.402, 8.37, 9.999], [2.424, 5.97, 12.301], [11.131, 2.249, 4.745], [10.539, 12.708, 5.121], [2.585, 6.927, 4.36], [4.161, 1.348, 8.696], [12.283, 5.331, 3.166], [2.152, 2.102, 7.672], [1.518, 9.574, 12.067], [3.302, 7.696, 9.27], [7.3, 9.582, 5.185], [12.523, 2.355, 10.608], [8.99, 9.087, 6.74], [10.231, 1.592, 0.948], [4.142, 4.316, 6.604], [0.315, 3.562, 1.876], [3.112, 11.771, 4.164], [11.303, 11.381, 11.702], [12.672, 7.718, 6.979], [4.114, 11.872, 9.664], [0.463, 5.428, 6.967], [2.073, 5.832, 9.966], [5.451, 11.931, 0.909], [7.084, 0.526, 3.683], [11.326, 9.033, 3.621], [10.285, 4.359, 3.998], [7.272, 1.467, 5.827], [8.769, 1.895, 9.204], [3.813, 11.335, 12.08], [2.799, 3.28, 4.987]]}}, "run_times": ["melt and quenches on learned NEPs in LAMMPS, and an anneal on PET-MAD-S 1.6, 6 runs (115 to 121 atoms): 4,624 to 5,620 s each on 4 vCPUs (AMD EPYC, Intel Xeon).", "r²SCAN+rVV10 relaxation in VASP, 6 runs (115 to 121 atoms): 494 to 1,810 s each on 16 vCPUs (AMD EPYC, Intel Xeon).", "r²SCAN response to a field in VASP, with no result, 2 runs: 69 to 113 s each on 16 vCPUs (Intel Xeon).", "r²SCAN+rVV10 elastic constants in VASP, 6 runs (115 to 121 atoms): 899 to 2,186 s each on 16 vCPUs (AMD EPYC, Intel Xeon).", "HSE06 levels in VASP, 4 runs (115 to 121 atoms): 80 to 1,354 s each on 16 vCPUs (AMD EPYC).", "r²SCAN optical spectrum in VASP, 4 runs (115 to 121 atoms): 634 to 1,007 s each on 16 vCPUs (AMD EPYC).", "r²SCAN response to a field in VASP, 2 runs (115 to 121 atoms): 2,473 to 3,291 s each on 16 vCPUs (AMD EPYC).", "r²SCAN+rVV10 force constants in VASP, 2 runs (115 to 121 atoms): 922 to 1,337 s each on 16 vCPUs (AMD EPYC)."]}